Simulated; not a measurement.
{"formula": "C24H20BNa", "space_group": "I-42m", "property": "orbital make-up of the electronic states", "method": {"name": "r²SCAN+rVV10, with Löwdin's projections of the states", "program": "our DFT code", "known_error": "In our tests on 61 crystals, our DFT code and VASP agreed within 0.05 eV on a centre and 1 point on a share nine times in ten, but another choice of orbitals often changes a share by 10 to 60% of itself, and typically moves a centre by 0.1 eV, or by 0.3 for an early metal's d and 0.7 for a metal's p."}, "notes": ["Our DFT code projects the states on free atoms' orbitals, made orthogonal by Löwdin's method, and our own script averages over energy, so counts and shares are approximate.", "A shell's centre is the mean energy of the middle 80% of its filled states, over all its element's atoms, and its marks are the means around their 10% and 90% points. Its count includes its share of the bonds, so a formally empty shell has one too.", "Energies are from the valence-band top, and states are counted down to −12 eV, or −17 for B 2p and C 2p. A shell may have gaps between its marks, so its centre is a mean and needn't be a level. Weight in a distant band can pull a mark far out, and the centre too.", "The shares of the highest filled and the lowest empty state are means over any states that are degenerate with them. Those within 0.3 eV can differ, since a flatter band nearby can outweigh that state.", "The rest of the states lies in shells that aren't named, such as most elements' outer s, or in no orbital, as between the atoms. Most metals' empty p shells aren't projected on, so their neighbours' counts and shares take in part of that weight.", "The remaining notes are on the crystal's structure and ground state.", "The gap in r²SCAN+rVV10 is typically 20 to 30% too narrow, by our tests."], "structure": {"cell": {"a": 11.332, "c": 7.126}, "sites": [["Na", "2a", 0, 0, 0], ["B", "2b", 0, 0, 0.5], ["C", "8i", 0.0804, 0.0804, 0.3584], ["C", "8i", 0.2149, 0.2149, 0.0976], ["C", "16j", 0.0402, 0.1891, 0.2876], ["C", "16j", 0.1063, 0.2557, 0.1613], ["H", "8i", 0.2337, 0.2337, 0.499], ["H", "16j", 0.0445, 0.2231, 0.6661], ["H", "16j", 0.0732, 0.3401, 0.1123]], "relaxed_in": "r²SCAN+rVV10", "starting_structure": "a measured one from the Crystallography Open Database"}, "values": {"filled_shells": {"B 2p": {"electrons_per_atom": 2.3, "centre_eV": -3.46, "lower_mark_eV": -12.1, "upper_mark_eV": -0.6}, "C 2p": {"electrons_per_atom": 3.2, "centre_eV": -4.59, "lower_mark_eV": -11.0, "upper_mark_eV": -0.7}, "H 1s": {"electrons_per_atom": 0.7, "centre_eV": -5.42, "lower_mark_eV": -9.5, "upper_mark_eV": -2.5}}, "shares_within_0.3_eV_of_the_valence_band_top_percent": {"C 2p": 91, "B 2p": 5, "H 1s": 2, "the rest": 3}, "shares_within_0.3_eV_of_the_conduction_band_bottom_percent": {"C 2p": 89, "H 1s": 1, "the rest": 9}, "shares_of_the_highest_filled_state_percent": {"C 2p": 92, "B 2p": 4, "H 1s": 1, "the rest": 2}, "shares_of_the_lowest_empty_state_percent": {"C 2p": 82, "H 1s": 5, "the rest": 14}}, "ground_state": {"method": "r²SCAN+rVV10", "program": "our DFT code", "energy_above_hull_meV_per_atom": 142, "magnetic_order": "none"}, "notes_on_the_results": {"notes": ["The remaining notes are on the crystal's structure and ground state.", "Its volume ends 7% smaller than in the measured structure from which it began. The calculation leaves out thermal and zero-point expansion."]}, "run_times": {"this_property": ["Our DFT code, r²SCAN+rVV10 single point with density of states (46 atoms, 4×4×4 k-mesh, 9×9×9 k-mesh for the density of states): 64 s on 16 vCPUs (AMD EPYC)."]}}